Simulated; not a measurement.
{"formula": "Sr2Pd3AlSn4", "space_group": "P-4m2", "property": "electric field gradients and quadrupole couplings", "method": {"name": "r²SCAN", "program": "our DFT code", "known_error": "In our tests on 74 crystals, 83 quadrupole couplings of various elements lay typically 10% from the measured ones, and within 25% four times in five, though small ones can be far off."}, "notes": ["The gradients are for atoms at rest. Vzz is the tensor's principal value of largest size. A coupling is the size of eQVzz/h, for the isotope's tabulated quadrupole moment Q (Stone, IAEA, INDC(NDS)-0833, 2021). A site's number counts its element's sites in the structure's order.", "Spin–orbit coupling is left out, which can move the gradients at and beside Sn. In our tests it moved some heavy elements' by next to nothing, and Bi's in Bi₂Se₃ by over half."], "caution": "Some of these results are doubtful; see the notes after them.", "structure": {"cell": {"a": 4.519, "c": 11.488}, "sites": [["Sr", "2g", 0, 0.5, 0.2513], ["Pd", "1a", 0, 0, 0], ["Pd", "2g", 0, 0.5, 0.6301], ["Al", "1b", 0.5, 0.5, 0], ["Sn", "1c", 0.5, 0.5, 0.5], ["Sn", "1d", 0, 0, 0.5], ["Sn", "2g", 0, 0.5, 0.8626]], "relaxed_in": "r²SCAN", "starting_structure": "a calculated one from the Alexandria database"}, "values": {"sites": {"Sr": {"Vzz_1e21_V_per_m2": 2.86, "asymmetry": 0.39, "isotope": "87Sr", "quadrupole_coupling_size_MHz": 21.1, "highest_NQR_line_MHz": 3.47}, "Pd1": {"Vzz_1e21_V_per_m2": -1.0, "asymmetry": 0.0, "isotope": "105Pd", "quadrupole_coupling_size_MHz": 16.0, "highest_NQR_line_MHz": 4.81}, "Pd2": {"Vzz_1e21_V_per_m2": -3.08, "asymmetry": 0.15, "isotope": "105Pd", "quadrupole_coupling_size_MHz": 49.2, "highest_NQR_line_MHz": 14.7}, "Al": {"Vzz_1e21_V_per_m2": -1.24, "asymmetry": 0.0, "Vzz_axis": "along c", "isotope": "27Al", "quadrupole_coupling_size_MHz": 4.38, "highest_NQR_line_MHz": 1.31}, "Sn1": {"Vzz_1e21_V_per_m2": -13.5, "asymmetry": 0.0}, "Sn2": {"Vzz_1e21_V_per_m2": -11.0, "asymmetry": 0.0}, "Sn3": {"Vzz_1e21_V_per_m2": 1.39, "asymmetry": 0.9}}}, "ground_state": {"method": "r²SCAN", "program": "our DFT code", "energy_above_hull_meV_per_atom": 89, "magnetic_order": "none"}, "notes_on_the_results": {"notes": ["By Löwdin's projections, Al's p orbital along the axis of Vzz holds 0.76 electrons, and the two across it 0.70 each on average. These counts move charge from anions to cations, so they compare only between sites with like neighbours, and to about 0.03 electron. In our tests an imbalance of under 0.2 electron followed the gradient poorly.", "The gradient at Pd1 and Pd2 is what is left of large parts that cancel. In our repeats of gradients over 0.3 × 10²¹ V/m² that passed our other checks, our DFT code's and VASP's sizes differed by over a quarter at 3 of 36 sites of Pd and 12 of 55 of Pt.", "At Sr, Pd1, Pd2, Sn1, Sn2 and Sn3, a coarser mesh of k-points may change the gradient by up to a quarter, or by 0.04 × 10²¹ V/m² where it is small.", "Where the asymmetry is near 1, Vzz's sign and axis say little."]}, "run_times": {"this_property": ["Our DFT code, r²SCAN single point with electric field gradients (10 atoms, 1,620 k-points): 42 s on 16 vCPUs (Intel Xeon).", "Our DFT code, r²SCAN single point with electric field gradients (10 atoms, 784 k-points): 68 s on 4 vCPUs (Intel Xeon).", "Our DFT code, r²SCAN single point (10 atoms, 384 k-points): 83 s on 4 vCPUs (Intel Xeon).", "Together these used 21 vCPU-minutes."]}}